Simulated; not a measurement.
{"title": "Solution and diffusion of O in amorphous Ta₂N", "host": "amorphous Ta₂N", "guest": "O", "method": "Plane-wave PAW DFT in VASP 6.6.1, as means over periodic cells of 100 to 120 atoms that learned potentials quenched. The learned potential PET-MAD-S 1.6 mapped the guest's sites and hops. r²SCAN chose among them, and relaxed the lowest site and the highest saddle. PBEsol and RPBE are single points on those structures, scaled to their own volumes of the host, and may themselves prefer others. The searches, relaxations and vibrations used 400 eV, the k-point (¼, ¼, ¼), Gaussian smearing of 0.15 eV and, for most elements, cheaper PAW files. The final single points used 500 eV, a shifted 2×2×2 mesh and smearing of 0.1 eV, extrapolated to none, with the files N_GW_new, O_GW_new, Ta_pv. Atoms were moved without spin. r²SCAN's final run was repeated from starting moments for the glass alone, and for another structure if that or a rough test of its own gained over 0.01 eV. The lower counts, and the other methods have no spin. r²SCAN favours moments, so a few μB in a cell needn't mean that the real glass is magnetic. The potential's own forces on the glass alone were subtracted from it, and we added weak springs against the glass's rearrangements, which it puts too low. Sites and tops were ranked by DFT's single points, less the potential's estimate of their further relaxation, and it also chose the steps of DFT's relaxations. The highest saddle was converged on DFT's forces, has a negative curvature along its mode, and was relaxed to both sides. The energies of the other sites and tops are r²SCAN's single points at structures that the potential relaxed, and so are too high, and can lie over the converged saddle. The chain's neighbours and jumps are all the potential's, and its sample of places is spread evenly over the potential's ranking.", "lab_check": "This sort of case hasn't been checked against measurements. For H in metallic glasses, the same calculation mostly gave barriers that were too high, by 30 to 80%, and too low a D.", "known_errors": "Six cells with H, O or F were repeated in r²SCAN in four ways: on a 3×3×3 mesh, at 600 eV with more exact PAW files, relaxed on the final settings, and in a second program (our DFT code). The activation energy of diffusion moved by at most 0.08 eV or 6%, and the solution energy by at most 0.03 eV or 14% for H, and 0.11 eV or 3% for O and F. The search can err by more. A harder map, from another seed, changed neither energy in three cells with H. In six with O or F it left the solution energy alone, and changed the activation energy by −7 to +3%, or once by −13% through a fall of the glass's own. In three with Cl it moved the solution energy by −0.9 to +0.2 eV (up to 70%), and the activation energy by −8 to +39%. Relaxing four more sites in DFT gave a lower total energy in 2 of 12 cells with O or F, by 8 and 24% of the activation energy, perhaps through falls of the glass's own. No other guest had these tests. They came before a further search, with the guest in each host atom's place, which a cell names if it had it. Between the cells of one glass, the activation energy of diffusion has a standard deviation of about 15%. The solution energy's is 0.06 eV for H in alloys and 0.2 eV in nitrides and carbides (of a typical 0.4 eV), 0.2 to 0.3 eV for N, O and F (about 10%), 0.3 to 0.4 eV for B, C and Cl (35 to 50%), and 0.2, 0.45 and 0.7 eV for He, S and Ar (about 20%). Br's is 0.7 eV, as large as its typical value. A smaller difference between two hosts may be chance.", "the_host": {"cells": "3 periodic cells with no surface, chosen from four or five for a low energy and no strong Bragg peak, though so small a cell can be partly ordered or demixed. Learned potentials quenched them from the melt (NEP89, under 1 GPa, at about 600 K/ps; PET-MAD-S 1.6 at about 3000 K/ps), with springs to keep hot anions from pairing. The learned PET-MAD-S 1.6 annealed each briefly and kept whichever of 460 or more local disturbances, swaps of unlike atoms among them, lowered it, and r²SCAN relaxed it to about zero stress, in our DFT code, which also gave its density and modulus. Such a glass can still settle further, and a deposited film can be more porous, less pure or crystalline.", "atoms_in_a_cell": {"N": 36, "Ta": 72}, "density_g_cm3": 14.87, "rough_bulk_modulus_GPa": 240.0}, "definitions": "The guest is one added, neutral atom in a cell of fixed size. No atom is taken out, so a slow reaction with the film could end lower. Its solution energy is that of the lowest site found, over the glass and one atom's share of triplet O₂ gas, in the same method. The activation energy of permeation is that of the highest saddle on the lowest chain of hops found that repeats without end, in whichever direction is easiest, from the same zero, and can be negative. That of diffusion is the difference of the two. Both are for a dilute guest that has found the lowest site, with no pores, surfaces or other guests, and none of the three includes vibrations. A chain restores the glass once in each period, so any easier way that leaves it changed, as by trading places with its atoms, is missed. Sites at which the potential shows that the glass has had a fall of its own aren't used. Where DFT still finds that the glass's moves at the site or the saddle lower it without the guest, that energy counts from the lower glass. The guest's own damage can hide such a fall, and none is taken out of the total energies of the chain and the other places. Vibrations are the guest's own, harmonic, with the host held, and at the saddle the two highest count. All three can be real there, since the unstable mode also moves the host. A zero-point term is to be added to its energy. D can be off by several orders of magnitude, and by most when cold. It's the chain's mean squared jump times the quantum harmonic rate from the lowest site over the highest saddle, with no tunnelling, no other sites filled and no other saddles. Its mean over the cells is geometric. A partial volume comes from the rise in pressure and the host's rough bulk modulus, and so does the estimated change at a relaxed volume, which isn't included in any value. Neighbours are at most 15% farther than the nearest atom, or 28% once each distance is divided by the sum of the two covalent radii. atoms_near gives the x, y and z from the guest, in Å, of the atoms within 3.4 Å. Charges are Bader's.", "means_over_the_cells": {"solution_energy_eV": {"r²SCAN": -4.24, "PBEsol": -4.03, "RPBE": -3.51}, "activation_energy_of_permeation_eV": {"r²SCAN": -2.13, "PBEsol": -2.09, "RPBE": -1.63}, "activation_energy_of_diffusion_eV": {"r²SCAN": 2.1, "PBEsol": 1.94, "RPBE": 1.88}, "zero-point_terms_eV": {"r²SCAN": {"solution_energy": 0.03, "activation_energy_of_permeation": 0.02, "activation_energy_of_diffusion": 0.0}}, "log10_of_D_in_m²_per_s": {"25 °C": {"r²SCAN": -42.4, "PBEsol": -39.6, "RPBE": -38.6, "spread": 3.7}, "100 °C": {"r²SCAN": -35.2, "PBEsol": -33.0, "RPBE": -32.2, "spread": 3.0}, "400 °C": {"r²SCAN": -22.5, "PBEsol": -21.3, "RPBE": -20.9, "spread": 1.7}}, "log10_of_the_ideal_gas's_pressure_in_bar_that_half_fills_the_lowest_site": {"25 °C": {"r²SCAN": -133.5, "PBEsol": -126.6, "RPBE": -109.0, "spread": 24.5}, "100 °C": {"r²SCAN": -104.8, "PBEsol": -99.3, "RPBE": -85.2, "spread": 19.6}, "400 °C": {"r²SCAN": -54.0, "PBEsol": -50.9, "RPBE": -43.2, "spread": 10.8}}}, "methods_agree_on_the_sign_of": {"solution_energy": true, "activation_energy_of_permeation": true}, "methods'_spread_as_a_%_of_the_activation_energy_of_diffusion": 11, "by_cell": {"cell 1": {"search": "On the potential, 220 starts, 100 shakes of the lower sites and 428 rough paths gave sites at 144 places over 1 Å apart, and 62 saddles. No saddles were found to join 9 of the paths that were refined, which count by their highest points. Of its 194 minima, 1 wasn't used, as the glass there had made a move that, on the potential, also lowers it without the guest. In its further search for the lowest site, 1014 starts had the guest in a host atom's place, and that atom in a hole beside it.", "solution_energy_eV": {"r²SCAN": -4.37, "PBEsol": -4.28, "RPBE": -3.67}, "activation_energy_of_permeation_eV": {"r²SCAN": -2.14, "PBEsol": -2.19, "RPBE": -1.64}, "activation_energy_of_diffusion_eV": {"r²SCAN": 2.23, "PBEsol": 2.09, "RPBE": 2.03}, "r²SCAN": {"lowest_site": {"neighbours_Å": "Ta 2.07, Ta 2.13, Ta 2.27, Ta 2.30", "charge_e": -1.3, "cell's_moment_μB": {"with_the_guest": 0.0, "glass_alone": 0.0}, "wavenumbers_per_cm": "320, 399, 467", "partial_volume_Å³": 1.3, "estimated_change_at_a_relaxed_volume_eV": -0.01, "host's_largest_move_Å": "N 2.59", "without_the_guest": "the glass relaxes to another state, at -0.46 eV on the searches' settings", "atoms_near": "Ta 1.51 -1.30 -0.56; Ta 0.94 1.73 -0.80; Ta -1.02 0.05 -2.03; Ta 0.01 -1.40 1.83; N 0.00 -1.88 -1.98; N 1.82 1.91 1.10; N -2.53 -1.02 -0.97; Ta -1.34 -2.74 -0.63; N -1.85 -0.36 2.60; N 1.23 -0.01 2.97"}, "highest_saddle": {"neighbours_Å": "Ta 1.95, Ta 2.00, Ta 2.00", "charge_e": -1.23, "cell's_moment_μB": {"with_the_guest": 0.0, "glass_alone": 0.0}, "wavenumbers_per_cm": "233i, 607, 690", "partial_volume_Å³": 6.5, "estimated_change_at_a_relaxed_volume_eV": -0.05, "host's_largest_move_Å": "N 0.38", "without_the_guest": "the glass relaxes back", "atoms_near": "Ta -1.25 -1.10 -1.02; Ta 1.07 -1.33 1.04; Ta 0.33 1.97 -0.15; N 1.90 0.69 1.11; N -1.69 1.44 -1.15; Ta 1.31 -1.62 -2.10; N -1.16 2.45 1.27; Ta -1.88 -2.08 1.69; Ta 3.33 0.07 -0.40"}, "total_energies_over_the_lowest_site's_on_the_searches'_settings_eV": {"an_even_sample_of_the_places": [["3 Ta", 0.99], ["4 Ta", 1.15], ["4 Ta", 1.86], ["6 Ta", 2.09], ["4 Ta", 1.97], ["4 Ta", 2.36], ["4 Ta", 2.5], ["4 Ta", 2.69], ["4 Ta", 3.13], ["4 Ta", 3.68]], "one_period_of_the_chain": [{"from": "5 Ta", "site_eV": 1.52, "jump_Å": 2.4, "through": "3 Ta", "converged_saddle_eV": 2.64}, {"from": "4 Ta", "site_eV": 1.28, "jump_Å": 1.7, "through": "3 Ta", "rough_path's_top_eV": 2.31}, {"from": "4 Ta", "site_eV": 2.1, "jump_Å": 1.1, "through": "4 Ta", "top_eV": 2.19}, {"from": "5 Ta", "site_eV": 1.81, "jump_Å": 0.0, "through": "5 Ta", "top_eV": 1.85}, {"from": "5 Ta", "site_eV": 1.39, "jump_Å": 2.3, "through": "3 Ta", "converged_saddle_eV": 2.59}, {"from": "5 Ta", "site_eV": 1.46, "jump_Å": 0.7, "saddle": "none on the potential"}, {"from": "5 Ta", "site_eV": 1.38, "jump_Å": 2.3, "through": "3 Ta", "top_eV": 2.57}, {"from": "5 Ta", "site_eV": 1.62, "jump_Å": 0.4, "through": "5 Ta", "top_eV": 1.94}, {"from": "4 Ta", "site_eV": 1.48, "jump_Å": 1.4, "through": "3 Ta", "top_eV": 2.62}, {"from": "4 Ta", "site_eV": 2.37, "jump_Å": 0.4, "through": "4 Ta", "top_eV": 2.57}, {"from": "4 Ta", "site_eV": 2.23, "jump_Å": 1.7, "through": "3 Ta", "top_eV": 2.46}, {"from": "4 Ta", "site_eV": 1.52, "jump_Å": 1.4, "through": "3 Ta", "converged_saddle_eV": 2.37}, {"from": "4 Ta", "site_eV": 2.65, "jump_Å": 1.3, "through": "3 Ta", "top_eV": 2.7}, {"from": "4 Ta", "site_eV": 2.13, "jump_Å": 0.2, "through": "4 Ta", "top_eV": 2.14}, {"from": "4 Ta", "site_eV": 2.16, "jump_Å": 1.6, "through": "3 Ta", "top_eV": 2.49}, {"from": "5 Ta", "site_eV": 0.99, "jump_Å": 2.6, "through": "3 Ta", "top_eV": 2.29}, {"from": "3 Ta", "site_eV": 0.66, "jump_Å": 2.0, "through": "3 Ta", "top_eV": 1.99}, {"from": "4 Ta", "site_eV": 1.27, "jump_Å": 1.1, "through": "3 Ta", "top_eV": 1.83}, {"from": "4 Ta", "site_eV": 1.85, "jump_Å": 2.5, "through": "4 Ta", "rough_path's_top_eV": 2.31}, {"from": "5 Ta", "site_eV": 0.8, "jump_Å": 1.7, "through": "3 Ta", "top_eV": 1.96}, {"from": "5 Ta", "site_eV": 1.39, "jump_Å": 1.6, "through": "3 Ta", "top_eV": 2.37}, {"from": "4 Ta", "site_eV": 1.92, "jump_Å": 1.4, "through": "3 Ta", "top_eV": 2.7}, {"from": "4 Ta", "site_eV": 2.06, "jump_Å": 1.7, "through": "4 Ta", "converged_saddle_eV": 2.48}]}}}, "cell 2": {"search": "On the potential, 220 starts, 100 shakes of the lower sites and 470 rough paths gave sites at 142 places over 1 Å apart, and 66 saddles. No saddles were found to join 10 of the paths that were refined, which count by their highest points. In its further search for the lowest site, 1032 starts had the guest in a host atom's place, and that atom in a hole beside it.", "solution_energy_eV": {"r²SCAN": -4.06}, "activation_energy_of_permeation_eV": {"r²SCAN": -1.98, "PBEsol": -1.83, "RPBE": -1.43}, "activation_energy_of_diffusion_eV": {"r²SCAN": 2.08, "RPBE": 1.92}, "r²SCAN": {"lowest_site": {"neighbours_Å": "Ta 1.99, Ta 2.14, Ta 2.36", "charge_e": -1.27, "cell's_moment_μB": {"with_the_guest": 0.0, "glass_alone": 0.0}, "wavenumbers_per_cm": "238, 415, 495", "partial_volume_Å³": 9.1, "estimated_change_at_a_relaxed_volume_eV": -0.08, "host's_largest_move_Å": "N 2.51", "without_the_guest": "the glass relaxes to another state, at +0.00 eV on the searches' settings", "atoms_near": "Ta -0.57 -0.27 -1.89; Ta 1.66 1.14 -0.70; Ta -1.23 1.88 0.73; N 2.18 0.58 1.33; N -2.63 0.66 -0.14; Ta 0.88 -0.67 2.65; Ta 2.59 -1.23 0.34; N 0.98 -2.33 1.43; N 0.65 2.85 0.44; N -1.18 -0.91 2.67; Ta -1.18 -2.75 1.44; N -2.76 -1.93 0.45"}, "highest_saddle": {"neighbours_Å": "Ta 1.92, Ta 1.97, Ta 2.03", "charge_e": -1.27, "cell's_moment_μB": {"with_the_guest": 0.0, "glass_alone": 0.0}, "wavenumbers_per_cm": "140i, 485, 789", "partial_volume_Å³": 11.5, "estimated_change_at_a_relaxed_volume_eV": -0.12, "host's_largest_move_Å": "Ta 0.47", "without_the_guest": "the glass relaxes back", "atoms_near": "Ta -0.32 0.56 1.81; Ta 1.15 -0.27 -1.58; Ta -1.82 -0.84 -0.31; N -0.38 -2.01 -1.46; N 1.24 2.02 1.20; N -2.22 1.20 0.94; Ta 0.80 2.85 -0.70; Ta 2.86 1.06 0.17; Ta 2.25 -1.94 1.14; Ta -2.04 2.02 -1.42; Ta -0.23 -3.20 0.23"}, "total_energies_over_the_lowest_site's_on_the_searches'_settings_eV": {"an_even_sample_of_the_places": [["4 Ta", 1.08], ["6 Ta", 0.97], ["4 Ta", 1.07], ["5 Ta", 1.09], ["2 N, 5 Ta", 1.25], ["4 Ta", 1.73], ["4 Ta", 2.06], ["4 Ta", 2.14], ["4 Ta", 2.21], ["4 Ta", 2.96]], "one_period_of_the_chain": [{"from": "4 Ta", "site_eV": 1.08, "jump_Å": 1.9, "through": "3 Ta", "converged_saddle_eV": 1.98}, {"from": "1 N, 5 Ta", "site_eV": 1.7, "jump_Å": 0.1, "through": "1 N, 5 Ta", "top_eV": 1.71}, {"from": "1 N, 5 Ta", "site_eV": 1.69, "jump_Å": 1.4, "through": "5 Ta", "top_eV": 1.86}, {"from": "4 Ta", "site_eV": 1.17, "jump_Å": 2.0, "through": "4 Ta", "top_eV": 1.77}, {"from": "4 Ta", "site_eV": 1.18, "jump_Å": 1.0, "through": "3 Ta", "top_eV": 1.31}, {"from": "4 Ta", "site_eV": 1.08, "jump_Å": 1.0, "through": "4 Ta", "top_eV": 0.9}, {"from": "3 Ta", "site_eV": 0.22, "jump_Å": 3.2, "through": "5 Ta", "top_eV": 1.96}, {"from": "5 Ta", "site_eV": 1.1, "jump_Å": 1.9, "through": "4 Ta", "top_eV": 1.94}, {"from": "4 Ta", "site_eV": 1.19, "jump_Å": 1.5, "through": "4 Ta", "top_eV": 1.95}, {"from": "5 Ta", "site_eV": 1.83, "jump_Å": 2.0, "through": "4 Ta", "top_eV": 2.03}, {"from": "5 Ta", "site_eV": 0.84, "jump_Å": 0.8, "through": "7 Ta", "top_eV": 1.12}, {"from": "6 Ta", "site_eV": 1.14, "jump_Å": 2.3, "through": "3 Ta", "rough_path's_top_eV": 1.62}, {"from": "4 Ta", "site_eV": 1.2, "jump_Å": 2.7, "through": "4 Ta", "top_eV": 2.12}, {"from": "5 Ta", "site_eV": 1.1, "jump_Å": 0.3, "through": "5 Ta", "top_eV": 1.34}, {"from": "5 Ta", "site_eV": 1.36, "jump_Å": 0.5, "through": "5 Ta", "top_eV": 1.19}]}}}, "cell 3": {"search": "On the potential, 220 starts, 100 shakes of the lower sites and 392 rough paths gave sites at 140 places over 1 Å apart, and 26 saddles. No saddles were found to join 8 of the paths that were refined, which count by their highest points. Of its 186 minima, 4 weren't used, as the glass there had made a move that, on the potential, also lowers it without the guest. In its further search for the lowest site, 1034 starts had the guest in a host atom's place, and that atom in a hole beside it.", "solution_energy_eV": {"r²SCAN": -4.28, "PBEsol": -4.12, "RPBE": -3.52}, "activation_energy_of_permeation_eV": {"r²SCAN": -2.29, "PBEsol": -2.25, "RPBE": -1.82}, "activation_energy_of_diffusion_eV": {"r²SCAN": 2.0, "PBEsol": 1.86, "RPBE": 1.7}, "r²SCAN": {"lowest_site": {"neighbours_Å": "Ta 2.07, Ta 2.11, Ta 2.12, Ta 2.14", "charge_e": -1.3, "cell's_moment_μB": {"with_the_guest": 0.0, "glass_alone": 0.0}, "wavenumbers_per_cm": "416, 459, 590", "partial_volume_Å³": 3.9, "estimated_change_at_a_relaxed_volume_eV": -0.05, "host's_largest_move_Å": "N 1.25", "without_the_guest": "the glass relaxes to another state, at -0.13 eV on the searches' settings", "atoms_near": "Ta -0.34 -1.42 -1.46; Ta 0.16 0.52 2.04; Ta -1.65 1.20 -0.57; Ta 1.49 1.08 -1.08; N 1.23 1.96 0.98; N -1.59 -0.73 2.17; N -0.22 2.25 -1.73; N 1.12 -0.33 -2.71; N 2.96 0.02 -0.19; Ta -3.14 -0.90 0.66"}, "highest_saddle": {"neighbours_Å": "Ta 1.98, Ta 1.99, Ta 2.20", "charge_e": -1.32, "cell's_moment_μB": {"with_the_guest": 0.0, "glass_alone": 0.0}, "wavenumbers_per_cm": "127i, 322, 711", "partial_volume_Å³": 9.2, "estimated_change_at_a_relaxed_volume_eV": -0.09, "host's_largest_move_Å": "Ta 0.65", "without_the_guest": "the glass relaxes to another state, at -0.01 eV on the searches' settings", "atoms_near": "Ta 0.57 1.82 0.54; Ta -0.79 -1.66 -0.75; Ta -1.97 0.98 0.01; Ta 1.88 -1.08 1.45; N 1.12 -2.39 -0.13; N -2.35 -0.28 -1.54; Ta 1.18 0.97 -2.39; N 2.37 0.97 1.79; Ta 2.44 -1.39 -1.47; Ta -1.98 -1.44 2.09; N -0.47 -0.03 -3.31"}, "total_energies_over_the_lowest_site's_on_the_searches'_settings_eV": {"an_even_sample_of_the_places": [["3 Ta", 0.96], ["4 Ta", 0.89], ["5 Ta", 1.29], ["5 Ta", 1.58], ["4 Ta", 2.12], ["6 Ta", 1.71], ["4 Ta", 2.11], ["4 Ta", 2.51], ["5 Ta", 2.37], ["2 N, 4 Ta", 3.03]], "one_period_of_the_chain": [{"from": "5 Ta", "site_eV": 1.83, "jump_Å": 2.7, "through": "4 Ta", "converged_saddle_eV": 2.08}, {"from": "4 Ta", "site_eV": 1.43, "jump_Å": 2.1, "through": "3 Ta", "converged_saddle_eV": 2.03}, {"from": "4 Ta", "site_eV": 1.21, "jump_Å": 0.1, "through": "4 Ta", "top_eV": 1.1}, {"from": "4 Ta", "site_eV": 0.84, "jump_Å": 2.7, "through": "3 Ta", "rough_path's_top_eV": 2.03}, {"from": "5 Ta", "site_eV": 0.89, "jump_Å": 2.4, "through": "3 Ta", "rough_path's_top_eV": 1.58}, {"from": "4 Ta", "site_eV": 1.29, "jump_Å": 1.4, "through": "4 Ta", "top_eV": 1.88}, {"from": "4 Ta", "site_eV": 1.47, "jump_Å": 1.6, "through": "3 Ta", "converged_saddle_eV": 2.0}, {"from": "5 Ta", "site_eV": 0.71, "jump_Å": 1.2, "through": "5 Ta", "top_eV": 1.35}, {"from": "4 Ta", "site_eV": 1.04, "jump_Å": 1.1, "through": "3 Ta", "top_eV": 1.97}, {"from": "4 Ta", "site_eV": 1.98, "jump_Å": 1.2, "through": "4 Ta", "top_eV": 2.08}, {"from": "6 Ta", "site_eV": 1.55, "jump_Å": 1.4, "through": "4 Ta", "top_eV": 2.22}, {"from": "4 Ta", "site_eV": 0.85, "jump_Å": 0.8, "through": "4 Ta", "top_eV": 1.59}, {"from": "4 Ta", "site_eV": 1.71, "jump_Å": 1.7, "through": "3 Ta", "top_eV": 1.91}, {"from": "5 Ta", "site_eV": 1.06, "jump_Å": 2.1, "through": "4 Ta", "top_eV": 2.04}, {"from": "5 Ta", "site_eV": 1.8, "jump_Å": 1.7, "through": "4 Ta", "top_eV": 1.97}, {"from": "5 Ta", "site_eV": 1.71, "jump_Å": 0.0, "through": "5 Ta", "top_eV": 1.76}]}}}}, "doubts": ["Some of these results are doubtful; see the notes after them."], "notes_on_the_results": {"doubts": ["In cell 1, some or all of the glass's moves at the lowest site lead, without the guest, to a state 0.46 eV lower in r²SCAN. That energy counts from the lower glass, and the values that rest on it are unsure by as much.", "In cell 1, at the lowest site one of the host's N atoms has moved 2.6 Å, to another place. The search can miss lower sites of that sort, and the way to this one wasn't calculated.", "In cell 2, the guest at another site set off a fall of the glass's own, of 0.21 eV in r²SCAN on the searches' settings, so this cell isn't fully settled. Counted from that lower glass, the site was less deep. That glass's own saddles weren't calculated, so the activation energies are unsure by about as much as the fall.", "In cell 2, at the lowest site one of the host's N atoms has moved 2.5 Å, to another place. The search can miss lower sites of that sort, and the way to this one wasn't calculated.", "In cell 3, some or all of the glass's moves at the lowest site lead, without the guest, to a state 0.05 eV lower in r²SCAN. That energy counts from the lower glass, and the values that rest on it are unsure by as much.", "In cell 3, the guest at another site set off a fall of the glass's own, of 0.70 eV in r²SCAN on the searches' settings, so this cell isn't fully settled. Counted from that lower glass, the site was less deep. That glass's own saddles weren't calculated, so the activation energies are unsure by about as much as the fall."]}, "run_times": ["r²SCAN relaxation of the glass alone, in VASP, 3 runs (108 atoms): 477 to 573 s each on 16 vCPUs (AMD EPYC).", "a map of the guest's sites and hops on the learned potential PET-MAD-S 1.6, 3 runs (109 atoms): 2,718 to 4,524 s each on 32 vCPUs (AMD EPYC).", "r²SCAN single points, relaxations and vibrations at the guest's sites, in VASP, 12 runs (109 atoms): 355 to 2,726 s each on 32 vCPUs (AMD EPYC, Intel Xeon).", "final r²SCAN single point without spin, in VASP, 14 runs (108 to 109 atoms): 658 to 1,492 s each on 32 vCPUs (AMD EPYC, Intel Xeon).", "final r²SCAN single point with spin, in VASP, 3 runs (108 atoms): 1,871 to 2,558 s each on 32 vCPUs (AMD EPYC).", "r²SCAN single points with and without spin, in VASP, 11 runs (108 to 109 atoms): 434 to 854 s each on 16 vCPUs (AMD EPYC, Intel Xeon).", "final PBEsol single point without spin, in VASP, 14 runs (108 to 109 atoms): 337 to 642 s each on 32 vCPUs (AMD EPYC, Intel Xeon).", "final RPBE single point without spin, in VASP, 14 runs (108 to 109 atoms): 361 to 755 s each on 32 vCPUs (AMD EPYC, Intel Xeon).", "r²SCAN relaxation of the glass with its guest taken out, in VASP, 18 runs (108 atoms): 563 to 1,454 s each on 16 vCPUs (AMD EPYC, Intel Xeon).", "r²SCAN single points, saddles and vibrations along the guest's chains of hops, in VASP, 3 runs (109 atoms): 7,164 to 16,633 s each on 32 vCPUs (AMD EPYC, Intel Xeon).", "the guest in the host's atoms' places, on the learned potential PET-MAD-S 1.6, 3 runs (109 atoms): 986 to 1,733 s each on 32 vCPUs (AMD EPYC, Intel Xeon).", "r²SCAN single points of the guest's gas or crystal, in VASP (2 atoms): 526 s on 16 vCPUs (AMD EPYC).", "PBEsol single points of the guest's gas or crystal, in VASP (2 atoms): 488 s on 16 vCPUs (AMD EPYC).", "RPBE single points of the guest's gas or crystal, in VASP (2 atoms): 416 s on 16 vCPUs (AMD EPYC)."]}